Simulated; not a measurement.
{"subject": "InAlP₂ with O on 1.56% of the P sites (3.4×10²⁰ cm⁻³)", "series": ["Dopants on 1.56% of the P sites of InAlP₂ (3.4×10²⁰ cm⁻³)", "O on P in InAlP₂"], "host": {"name": "InAlP₂", "space_group": "P-4m2", "conventional_vectors_ang": {"a": [0.0, -4.016, 0.0], "b": [4.016, 0.0, 0.0], "c": [0.0, 0.0, 5.694]}, "about": "Its lattice was relaxed beforehand in our DFT code, with r²SCAN. It's an ordered model of an alloy whose real crystals are usually disordered.", "conduction_edge_at": "M", "valence_edge_at": "Γ"}, "cell": {"about": "One neutral dopant in a periodic cell with the undoped lattice, so the dopants form an ordered array, all of them substitutional, with no pairs, clusters or compensating defects. It doesn't show whether so much can be dissolved, or how much of it would be active in a real sample. In particular, one neutral dopant can't form a negative DX centre by taking another's electron.", "formula": "In32Al32P63O", "nearest_dopants_apart_ang": 16.1, "vectors_ang": [[16.066, 0.0, 0.0], [0.0, 16.066, 0.0], [8.033, 8.033, 11.388]]}, "structure": {"method": "r²SCAN in VASP 6.6.1 (our patched build), on a k-mesh of 3×3×3, through Γ, with our own optimiser. PBEsol first relaxed 6 starts with no symmetry in a cell of 64 atoms: the dopant on its site, with its neighbours moved out or in, with a bond broken in either of two ways, and shaken. r²SCAN then relaxed the lowest few there, each with the symmetry that it nearly had, and the best once more with no symmetry and a bond stretched. The lowest, and up to three others that might be lower at this concentration, were then relaxed in this cell. A form with less symmetry is taken only if it's lower by about 0.03 eV. In r²SCAN, a dopant whose valence differs from the replaced atom's began with a moment, and unless one is given lost it, or was lower without it. A hybrid's own relaxation, which wasn't run, might trap a carrier that this leaves free.", "site": "P site, beside 2 Al and 2 In", "point_group": "mm2", "keeps_the_site's_symmetry": true, "dopant's_move_ang": 0.67, "bonds_ang": ["Al 1.793", "Al 1.793", "In 2.891", "In 2.891"], "moment_bohr_magnetons": 1.0, "the_replaced_atom's_bonds_ang": ["Al 2.389", "Al 2.389", "In 2.538", "In 2.538"], "atoms_near_the_dopant_ang": ["O 0.000 0.000 0.000", "Al 1.665 0.000 0.666", "Al -1.665 0.000 0.666", "In 0.000 -1.790 -2.270", "In 0.000 1.790 -2.270", "P 1.973 -2.003 1.939", "P 1.973 2.003 1.939", "P -1.973 -2.003 1.939", "P -1.973 2.003 1.939", "P 3.823 0.000 -0.607", "P -3.823 0.000 -0.607", "P 0.000 3.870 -0.716", "P 0.000 -3.870 -0.716", "In 0.000 2.045 3.527", "In 0.000 -2.045 3.527"]}, "lattice_strain": {"method": "r²SCAN in VASP 6.6.1 (our patched build): the doped cell's stress, less the undoped cell's and corrected for the plane waves' cutoff and the forces left on its atoms, over the host's stiffness. This is the strain that would free the cell, to first order, averaged over the dopant's orientations. It includes the free carriers' own effect. The bands below are at the undoped lattice, and the gap's further change is the undoped host's under this strain, in r²SCAN.", "known_error": "Against measured lattices, for 17 dopants in Si, Ge, diamond, GaAs, GaSb and two oxides, the median error in the strain over the dopants' density was 0.25 Å³, or 9%, with every sign right, which passed our check. In those oxides, Nb's in SrTiO₃ was 1% too large, and Sn's in In₂O₃ 37% too small. It has no layered host.", "mean_linear_strain_percent": -0.175, "by_axis_percent": {"across c": -0.385, "along c": 0.247}, "linear_strain_over_the_dopants'_density_ang3": -5.13, "gap's_further_change_eV": -0.031}, "bands": {"method": "Each method is a self-consistent run in VASP 6.6.1 (our patched build) on the structure above, with a Gaussian smearing of 0.08 eV and no spin–orbit coupling. Our own script unfolds its orbitals by projecting them on the host's Bloch states. A doped cell's band edge is where most of the weight of the host's edge state has gone, so the dopant's own states may lie in the gap beyond it. Where the dopant splits degenerate states, an edge or valley is the mean of those that fold onto one k-point of the cell. Changes are from the same cell with no dopant, and an edge's own shift is against the mean potential at the cores of the host's atoms beyond the dopant's neighbours. A share on an atom is that of the weight within all the atoms' spheres. Carriers count as free where over half of their orbital (or 35%, if that gives a whole number of them) lies on the host's few states nearest the edge, or nearly all on its nearest dozen, and the edge itself holds some. Two filled orbitals that share one such state evenly count as one. The plane waves reach 430 eV, with the PAW files Al_GW, In_d_GW, O_GW and P_GW. Levels are from the doped cell's valence edge, and their ranges are over the k-points that were run. The dopant's own are the states with over a quarter of their weight on it, within the energies that were looked at. For these levels, an edge that isn't well defined is taken as the undoped cell's, aligned by the potential at the cores, or, in a cell with no free carriers or partly filled band, as its lowest empty level, if that is higher.", "known_error": "Which of a dopant's carriers are bound, and its own levels, weren't checked against measurements, and one dopant in a cell can't be a mixture of charge states. Mo on 6.25% of In₂O₃'s In sites has no free electrons here in HSE06, though measured Mo-doped films have 2 to 5×10²⁰ cm⁻³. In our tests on F in ZnO and Al in Si, a cutoff of 620 eV with finer grids moved the meta-GGAs' change of gap, Fermi level and mass by at most 1%. For Al in 54 atoms of Si, a finer k-mesh moved HSE06's by 3%, 1% and under 1%. The array's shape matters. For 147 dopants in two shapes of cell, scaled to one concentration, r²SCAN's change of gap differed by a median of 0.012 eV (28% of it), and for one in ten by over 0.04 eV, or more than its own size. ", "r²SCAN, a meta-GGA": {"k_mesh": "3×3×3, through Γ", "spin": "It was started with a moment, and the array's moments are all parallel. An edge's level is the two spins' mean.", "outcome": "It gives no free carriers.", "moment_bohr_magnetons": {"cell": 1.0, "in_the_dopant's_sphere": 0.08, "in_its_neighbours'": 0.25}, "undoped_gap_eV": 1.92, "gap_change_eV": 0.06, "conduction_edge": {"shift_eV": 0.04, "weight_kept_percent": 95, "on_the_dopant_percent": 0.3, "minority_spin_over_majority_eV": 0.005}, "valence_edge": {"shift_eV": -0.019, "weight_kept_percent": 95, "on_the_dopant_percent": 0.2, "minority_spin_over_majority_eV": 0.004}, "gap_between_the_cell's_filled_and_empty_bands_at_the_k_points_run_eV": 0.332, "next_valleys": [{"band": "conduction", "at": "0.21 of the way from Γ to Z", "from_the_edge_when_undoped_eV": 0.134, "change_eV": -0.009}, {"band": "conduction", "at": "R", "from_the_edge_when_undoped_eV": 0.267, "change_eV": 0.013}], "conduction_band_at_the_level_that_one_electron_for_each_dopant_would_reach": {"slope_over_the_undoped_band's": 0.98, "at_each_pair_of_k_points": [0.89, 1.02, 0.96, 1.03], "with_only_the_seven_nearest_put_down_to_the_array": 0.98, "with_the_array's_own_slowing": 0.98, "weight_kept_percent": 93, "on_the_dopant_percent": 0.5, "mostly_in_its_shell": "p", "on_the_replaced_atom_when_undoped_percent": 0.6}, "impurity_bands_in_the_gap": [{"spin": "majority", "mean_eV": 0.46, "range_eV": [0.26, 0.52], "filled_percent": 100, "on_the_dopant_percent": 11, "on_its_neighbours_percent": 40, "can_hold_electrons": 1}, {"spin": "minority", "mean_eV": 1.08, "range_eV": [0.85, 1.16], "filled_percent": 0, "on_the_dopant_percent": 11, "on_its_neighbours_percent": 44, "can_hold_electrons": 1}, {"spin": "majority", "mean_eV": 1.9, "range_eV": [1.81, 2.08], "filled_percent": 0, "on_the_dopant_percent": 4, "on_its_neighbours_percent": 48, "can_hold_electrons": 1}], "energies_looked_at_eV": [-1.2, 3.6], "notes": ["The cell's own gap is narrower than that between these edges, since other states lie between them."]}, "TASK, a meta-GGA made for band gaps": {"k_mesh": "3×3×3, through Γ", "spin": "It was started with a moment, and the array's moments are all parallel. An edge's level is the two spins' mean.", "outcome": "It gives no free carriers.", "moment_bohr_magnetons": {"cell": 1.0, "in_the_dopant's_sphere": 0.07, "in_its_neighbours'": 0.19}, "undoped_gap_eV": 2.321, "conduction_edge": {"note": "It isn't well defined, since the dopant spreads its weight over levels that lie well apart.", "split_in_the_majority_spin_between": [{"shift_eV": -0.265, "weight_percent": 39}, {"shift_eV": 0.169, "weight_percent": 56}]}, "valence_edge": {"shift_eV": -0.02, "weight_kept_percent": 95, "on_the_dopant_percent": 0.2, "minority_spin_over_majority_eV": 0.005}, "gap_between_the_cell's_filled_and_empty_bands_at_the_k_points_run_eV": 0.938, "next_valleys": [{"band": "conduction", "at": "0.21 of the way from Γ to Z", "from_the_edge_when_undoped_eV": 0.366, "change_eV": null}, {"band": "conduction", "at": "R", "from_the_edge_when_undoped_eV": 0.37, "change_eV": null}], "conduction_band_at_the_level_that_one_electron_for_each_dopant_would_reach": {"slope_over_the_undoped_band's": 0.83, "at_each_pair_of_k_points": [0.83, 0.81, 0.84, 0.83], "with_only_the_seven_nearest_put_down_to_the_array": 0.83, "with_the_array's_own_slowing": 0.79, "weight_kept_percent": 100, "on_the_dopant_percent": 0.8, "mostly_in_its_shell": "p", "on_the_replaced_atom_when_undoped_percent": 0.6}, "impurity_bands_in_the_gap": [{"spin": "majority", "mean_eV": 0.53, "range_eV": [0.37, 0.58], "filled_percent": 100, "on_the_dopant_percent": 12, "on_its_neighbours_percent": 37, "can_hold_electrons": 1}, {"spin": "minority", "mean_eV": 1.72, "range_eV": [1.52, 1.79], "filled_percent": 0, "on_the_dopant_percent": 9, "on_its_neighbours_percent": 46, "can_hold_electrons": 1}, {"spin": "majority", "mean_eV": 2.12, "range_eV": [2.04, 2.26], "filled_percent": 0, "on_the_dopant_percent": 4, "on_its_neighbours_percent": 45, "can_hold_electrons": 1}], "energies_looked_at_eV": [-1.2, 4.3], "notes": ["This method puts another state lowest at the conduction edge's k-point than the others do, so its edge and its change of gap are that state's."]}, "LAK, a meta-GGA made for gaps and bonding": {"k_mesh": "3×3×3, through Γ", "spin": "It was started with a moment, and the array's moments are all parallel. An edge's level is the two spins' mean.", "outcome": "It gives no free carriers.", "moment_bohr_magnetons": {"cell": 1.0, "in_the_dopant's_sphere": 0.09, "in_its_neighbours'": 0.27}, "undoped_gap_eV": 2.325, "gap_change_eV": 0.059, "conduction_edge": {"shift_eV": 0.042, "weight_kept_percent": 95, "on_the_dopant_percent": 0.3, "minority_spin_over_majority_eV": 0.004}, "valence_edge": {"shift_eV": -0.017, "weight_kept_percent": 95, "on_the_dopant_percent": 0.2, "minority_spin_over_majority_eV": 0.004}, "gap_between_the_cell's_filled_and_empty_bands_at_the_k_points_run_eV": 0.611, "next_valleys": [{"band": "conduction", "at": "0.21 of the way from Γ to Z", "from_the_edge_when_undoped_eV": 0.137, "change_eV": -0.018}, {"band": "conduction", "at": "R", "from_the_edge_when_undoped_eV": 0.323, "change_eV": 0.028}], "conduction_band_at_the_level_that_one_electron_for_each_dopant_would_reach": {"slope_over_the_undoped_band's": 0.98, "at_each_pair_of_k_points": [0.84, 1.03, 0.97, 1.03], "with_only_the_seven_nearest_put_down_to_the_array": 0.98, "with_the_array's_own_slowing": 0.97, "weight_kept_percent": 92, "on_the_dopant_percent": 0.5, "mostly_in_its_shell": "p", "on_the_replaced_atom_when_undoped_percent": 0.6}, "impurity_bands_in_the_gap": [{"spin": "majority", "mean_eV": 0.51, "range_eV": [0.34, 0.57], "filled_percent": 100, "on_the_dopant_percent": 12, "on_its_neighbours_percent": 41, "can_hold_electrons": 1}, {"spin": "minority", "mean_eV": 1.37, "range_eV": [1.18, 1.44], "filled_percent": 0, "on_the_dopant_percent": 11, "on_its_neighbours_percent": 45, "can_hold_electrons": 1}, {"spin": "majority", "mean_eV": 2.15, "range_eV": [2.07, 2.3], "filled_percent": 0, "on_the_dopant_percent": 4, "on_its_neighbours_percent": 52, "can_hold_electrons": 1}], "energies_looked_at_eV": [-1.2, 4.0], "notes": ["The cell's own gap is narrower than that between these edges, since other states lie between them."]}, "no_result": {"HSE06": "It wasn't run in this cell."}, "agreement": "The methods agree on the number of free carriers. At the undoped lattice the gap widens in r²SCAN and LAK."}, "run_times": ["PBEsol relaxation of a doped cell in VASP, 6 runs (64 atoms): 319 to 656 s each on 8 vCPUs (AMD EPYC).", "r²SCAN relaxation of a doped cell in VASP, 4 runs (64 to 128 atoms): 3,331 to 16,261 s each on 32 vCPUs (AMD EPYC, Intel Xeon).", "r²SCAN bands of the doped cell in VASP (128 atoms): 11,192 s on 32 vCPUs (AMD EPYC).", "r²SCAN bands of the undoped cell in VASP (128 atoms): 4,109 s on 32 vCPUs (Intel Xeon).", "TASK bands of the doped cell in VASP (128 atoms): 9,885 s on 32 vCPUs (AMD EPYC).", "TASK bands of the undoped cell in VASP (128 atoms): 4,849 s on 32 vCPUs (Intel Xeon).", "LAK bands of the doped cell in VASP (128 atoms): 8,323 s on 32 vCPUs (Intel Xeon).", "LAK bands of the undoped cell in VASP (128 atoms): 4,022 s on 32 vCPUs (Intel Xeon).", "r²SCAN stress of the doped cell in VASP (128 atoms): 14,307 s on 32 vCPUs (AMD EPYC).", "r²SCAN stress of the undoped cell in VASP (128 atoms): 3,994 s on 32 vCPUs (AMD EPYC)."]}